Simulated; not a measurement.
{"formula": "Mg2RhGa", "space_group": "P6_3/mmc", "property": "Bader charges", "method": {"name": "r²SCAN, with Bader's analysis of the density", "program": "our DFT code", "known_error": "In our tests on over 100 crystals, our DFT code's and VASP's mean charges of an element differed by 0.01 e in the median, and by about 0.3 e at most, in perchlorates, where our DFT code's match a calculation with all the electrons."}, "notes": ["A Bader charge is not an oxidation state: in a salt it's usually smaller, and in an alloy it also counts how the atoms share the space.", "Our own script averages the atoms' charges, and gives any maximum of the density on a bond between two like atoms of a non-metal or metalloid to those atoms.", "Electrons between the atoms, as in an electride, count as an atom's unless the density has a maximum there."], "structure": {"cell": {"a": 4.323, "c": 8.635}, "sites": [["Mg", "4f", "1/3", "2/3", 0.5832], ["Rh", "2c", "1/3", "2/3", 0.25], ["Ga", "2b", 0, 0, 0.25]], "relaxed_in": "r²SCAN", "starting_structure": "a calculated one from the Alexandria database"}, "values": {"mean_charges_e": {"Mg": 1.5, "Rh": -2.71, "Ga": -0.29}, "mean_basin_volumes_Å3": {"Mg": 6.8, "Rh": 35.4, "Ga": 20.9}}, "ground_state": {"method": "r²SCAN", "program": "our DFT code", "energy_above_hull_meV_per_atom": 11, "magnetic_order": "none"}, "run_times": {"this_property": ["Our DFT code, r²SCAN single point with Bader charges (8 atoms, 864 k-points): 14 s on 4 vCPUs (AMD EPYC)."]}}